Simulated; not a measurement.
{"step": "Co(tmeda)Cl2* + SiH3* → Co(tmeda)Cl* + SiH3Cl*", "abbreviations": {"tmeda": "tetramethylethylenediamine, C6H16N2"}, "face": "CoSi₂(111)", "about": "Part of a network of reactions for the thermal atomic layer deposition of CoSi2 on itself. The slab was cut from the crystal at rev-vdW-DF2's lattice (a = 5.349 Å), and is 10.7 Å thick, with its lowest 50% of atoms held and Si outermost. In rev-vdW-DF2 it had the lowest surface energy of 18 endings of 9 low-index faces that aren't polar, each in its smallest cell, at chemical potentials midway between those of the film's equilibria with its two neighbouring solids. In rev-vdW-DF2's tests of this slab with Cl, CO and an adatom, a finer k-mesh than the energies' moved an energy of adsorption by up to 0.02 eV (1.6%), a wider cell (where the site was the same) by 0.01 eV (1.2%), and more held layers by 0.09 eV (7.5%), where the percentages are of those energies' mean size.", "method": "Plane-wave PAW DFT in our DFT code. rev-vdW-DF2 made the structures and vibrations, from starts that learned potentials proposed, and r²SCAN+rVV10, optB88-vdW and RPBE are single points on those structures. optB88-vdW is close kin to rev-vdW-DF2, so their agreement shows little, and RPBE has no dispersion, so it binds large fragments too weakly. A star marks what is adsorbed. Each fragment is alone in its cell on a clean face, where a film that grows is crowded and rough. Energies are electronic, with no zero-point energy unless they say so. The slab is Co48Si96, with its lowest 72 atoms held, in a cell of 1.49 nm² by 30 Å, with a dipole correction. Its k-mesh is 2×2 shifted for structures and 3×3 shifted for energies, which are extrapolated from a Gaussian smearing of 0.2 eV. Each energy had a search for lower electronic states. rev-vdW-DF2's also tested for a magnet, and the other methods have spin only where it found one. Wavenumbers are with the slab held still, so by the reduced mass the stretch of a bond to one of its atoms is too low, by up to about half where that atom is much the lighter. Reactants and products are each at their lowest found, and apart, from runs that aren't among those timed here. For a metal complex that any cycle doses, a whole silane, H2, O2, O3 and N2O, that is only among the forms in which it lands from the gas. Atoms count as bonded within 1.22 times the sum of their covalent radii plus 0.1 Å, and hollows of different stacking aren't told apart.", "search": "The learned potential PET-MAD began 36 scans and 80 guesses with the bonds half made, and refined the lowest, which it also tried at 24 other places. Another learned potential climbed from 32 copies of the lowest tops. A second search began from a low pose of Co(tmeda)Cl2* that DFT had relaxed. DFT tried 2 of the lowest paths, and a lower one may exist. Moves between sites and conformers are taken to be faster than the step. One calculator jumped between all these structures, which is the likely cause of any warning on its trajectory's energy.", "known_errors": ["Against 15 barriers of small molecules on Ru, Rh, Ir and NiAl, derived from measurements (three are those of functionals that match molecular beams, one of them RPBE), the mean absolute error was 0.41 eV (46% of the mean size) in rev-vdW-DF2, 0.50 (55%) in r²SCAN+rVV10, 0.35 (39%) in optB88-vdW and 0.16 (18%) in RPBE. On average rev-vdW-DF2 put the 7 from the gas 0.56 eV (77%) too low, the 5 splittings on the surface 0.29 eV (31%) too low and the 3 recombinations 0.28 eV (22%) too high. In rev-vdW-DF2, 29 differences between them of over 0.2 eV (0.87 on average) were 58% off, and 86% had the right sign. So rev-vdW-DF2 missed our pass mark (0.2 eV and 25%, with differences under 50% off and 85% right in sign). RPBE met it. Trends between faces are barely tested. No measured case had a halogen, a precursor or a large ligand, or was on Mo or a silicide.", "In all 26 whole reactions that were checked against tabulated enthalpies (of metal halides, carbonyls and RuO₄), all four methods put the way from the gaseous precursor to the film too far uphill, by a mean 1.6 to 1.9 eV a molecule (47% to 57% of the mean size). Their spread doesn't show this error, and how it's shared among the steps is unknown.", "A random 162 steps were searched again on PET-MAD alone, about three times as hard and from another seed. In rev-vdW-DF2 its top was over 0.1 eV lower (about 14% of a typical barrier) in 24, and that much higher in 11. Only 10 of the lower ones were converged saddles that lead to the products, and those were at most 0.5 eV lower.", "As a test of the program alone, VASP made r²SCAN+rVV10 single points on the same structures for 1099 steps of smaller fragments without spin. Its barriers differed from our DFT code's by a mean 0.004 eV (0.6% of their mean size), and by at most 0.03."], "outcome": "On the lowest proposed path DFT couldn't converge this step's saddle, so the barrier is only an estimate, which may be too high or too low. The top is no stationary point: DFT relaxed it with its reacting coordinates held where PET-MAD's path was highest, and with springs on any other bond within the adsorbate that was about to part. ", "reaction_energy_eV": {"rev-vdW-DF2": 0.2, "r²SCAN+rVV10": 0.92, "optB88-vdW": 0.23, "RPBE": 0.05, "range": "0.87 eV, 249% of their mean size (0.72 eV without RPBE)", "signs": "agree"}, "in_rev-vdW-DF2": {"apart": {"Co(tmeda)Cl2*": "Co to 1 Co and 2 Si; N to 1 Si; Cl to 1 Si (×2)", "SiH3*": "Si to 1 Co and 3 Si", "Co(tmeda)Cl*": "Co to 3 Co and 4 Si; N to 1 Si; Cl to 1 Si", "SiH3Cl*": "no bond to the slab"}, "at_the_top": {"bonds_to_the_slab_Å": {"Co1–Si(s)": [2.51, 2.51], "Co1–Co(s)": [2.58], "Cl26–Si(s)": [2.21], "Cl27–Si(s)": [2.23], "Si28–Co(s)": [2.24], "Si28–Si(s)": [2.48], "H29–Si(s)": [1.73]}, "own_bonds_Å": {"Co1–N6": 2.28, "C2–N6": 1.48, "N6–C7": 1.48, "N6–C11": 1.48, "C11–C14": 1.52, "Co1–N17": 2.19, "C14–N17": 1.49, "N17–C18": 1.49, "N17–C22": 1.49, "Co1–Cl26": 2.53, "Si28–H29": 1.68, "Si28–H30": 1.5, "Si28–H31": 1.5}, "bader_charge_e": -0.84, "bader_charges_e": {"Co1": 0.57, "C2": 0.3, "N6": -0.93, "C7": 0.28, "C11": 0.31, "C14": 0.3, "N17": -0.93, "C18": 0.28, "C22": 0.29, "Cl26": -0.71, "Cl27": -0.7, "Si28": 1.77}, "work_function_eV": {"clean": 5.15, "with_it": 3.71}, "d_band_centre_of_the_bonded_atoms_when_clean_eV": -1.25, "moment_of_the_cell_μB": 1.84, "largest_move_of_a_slab_atom_Å": 0.2, "wavenumbers_cm-1": "45 49 54 75 77 85 90 99 117 124 134 141 178 197 207 210 233 239 253 258 274 278 285 293 316 336 339 377 380 444 450 479 502 504 529 573 760 770 785 897 909 935 976 984 992 1022 1045 1083 1084 1094 1103 1145 1167 1181 1214 1223 1262 1269 1330 1365 1385 1387 1389 1410 1418 1424 1430 1432 1434 1440 1441 1452 1452 1456 1459 2084 2105 2882 2891 2894 2898 2899 2907 2985 2992 2999 2999 3003 3005 3067 3070 3072 3074", "structure_Å": "Co1 0.00 0.00 1.74; C2 1.63 2.09 3.58; H3 0.69 2.59 3.84; H4 2.01 2.53 2.65; H5 2.36 2.26 4.39; N6 1.44 0.63 3.39; C7 2.80 0.06 3.28; H8 3.39 0.30 4.18; H9 2.76 -1.02 3.15; H10 3.30 0.50 2.40; C11 0.76 0.06 4.58; H12 0.96 -1.02 4.59; H13 1.19 0.48 5.51; C14 -0.74 0.31 4.54; H15 -1.20 -0.02 5.49; H16 -0.94 1.39 4.43; N17 -1.39 -0.37 3.39; C18 -2.76 0.18 3.22; H19 -2.72 1.22 2.89; H20 -3.30 0.12 4.18; H21 -3.30 -0.41 2.47; C22 -1.59 -1.81 3.72; H23 -1.95 -2.34 2.82; H24 -0.65 -2.28 4.04; H25 -2.33 -1.90 4.53; Cl26 0.97 -2.31 2.08; Cl27 -0.94 2.60 1.95; Si28 -3.47 4.83 1.69; H29 -5.09 5.26 1.68; H30 -3.06 5.82 2.73; H31 -3.77 3.53 2.38; Co(s) 0.33 -0.64 -0.73; Si(s) -1.80 -0.59 0.09; Si(s) 1.41 1.19 0.03; Si(s) 1.41 -2.55 -0.06; Si(s) -1.84 3.05 -0.05; Co(s) -2.96 4.96 -0.49; Si(s) -5.25 5.07 -0.04"}}, "notes": ["SiH3Cl* is taken as it lands from the gas, with no full bond from its Si to the slab. A form with one may be much lower, and may be the one in which it lands on another face.", "Whatever has over nine atoms other than H is in a wider cell than the rest. Each energy is taken against its own cell's clean slab.", "In r²SCAN+rVV10 the top lies below the reactants or the products, so the barrier is only the rise to the higher of those."], "run_times": ["a search for a fragment's poses with the learned potential PET-MAD (171 atoms): 2,163 s on 16 vCPUs (Intel Xeon).", "a search for a step's saddles with the learned potential PET-MAD, 2 runs (175 atoms): 4,284 to 9,737 s each on 16 vCPUs (AMD EPYC, Intel Xeon).", "rev-vdW-DF2 search for a saddle and its ends in our DFT code, with the learned potential PET-MAD choosing the steps, 2 runs (175 atoms): 3,540 to 22,751 s each on 16 vCPUs (AMD EPYC, Intel Xeon).", "rev-vdW-DF2 relaxation of a slab in our DFT code (144 atoms): 66 s on 16 vCPUs (AMD EPYC).", "rev-vdW-DF2 single point on a slab in our DFT code, with a search for lower electronic states, 2 runs (144 atoms): 41 to 635 s each on 16 vCPUs (AMD EPYC).", "r²SCAN+rVV10 single point on a slab in our DFT code, with a search for lower electronic states (144 atoms): 256 s on 16 vCPUs (AMD EPYC).", "optB88-vdW single point on a slab in our DFT code, with a search for lower electronic states (144 atoms): 76 s on 16 vCPUs (AMD EPYC).", "RPBE single point on a slab in our DFT code, with a search for lower electronic states (144 atoms): 65 s on 16 vCPUs (AMD EPYC).", "searches for saddles and their ends with a learned potential, and not DFT (175 atoms): 43 s on one shared H100.", "rev-vdW-DF2 single point on a slab in our DFT code, with a search for lower electronic states (175 atoms): 835 s on 32 vCPUs (Intel Xeon).", "r²SCAN+rVV10 single point on a slab in our DFT code, with a search for lower electronic states (175 atoms): 681 s on 32 vCPUs (Intel Xeon).", "optB88-vdW single point on a slab in our DFT code, with a search for lower electronic states (175 atoms): 422 s on 32 vCPUs (Intel Xeon).", "RPBE single point on a slab in our DFT code, with a search for lower electronic states (175 atoms): 587 s on 32 vCPUs (Intel Xeon).", "rev-vdW-DF2 force constants of an adsorbate by finite differences in our DFT code, 6 runs (175 atoms): 1,393 to 6,579 s each on 16 vCPUs (AMD EPYC, Intel Xeon)."]}